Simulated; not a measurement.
{"formula": "BiFeO4", "space_group": "I4_1md", "property": "lattice thermal conductivity", "of": {"temperature_K": 300}, "method": {"name": "the phonons' Boltzmann equation with three-phonon, four-phonon and isotope scattering but none by spins, and wave-like tunnelling between branches, on forces from r²SCAN+U", "program": "The DFT code, phono3py 4.13 and FourPhonon 1.3, with our own scripts for the force constants", "known_error": "In our test of r²SCAN near 300 K on 44 crystals that are bonded in three dimensions, it lay typically 13% above single crystals' measured values and 50% above polycrystals', and one in ten was off by a factor of 2. None of those was a metal or a magnet, or held hydrogen."}, "notes": ["The crystal is taken as perfectly ordered, and any mixing of its elements on one kind of site, as in a solid solution, would usually lower the conductivity, and greatly if their masses differ widely.", "The conductivity is a mean over directions, for the perfect lattice as it is at 0 K, whether or not that survives to this temperature.", "The force constants were fitted to the forces in 118 randomly displaced supercells, without the long-range forces of Born charges, for which the crystal's gap in r²SCAN+U is too narrow.", "The forces are those of the antiferromagnetic state that was calculated, at 0 K. Heat that the spins carry is left out, and so is their scattering of phonons. That scattering would lower the lattice's part, above all where the spins are disordered. In our test at 300 K, MnF₂, MnO and MnTe, and NiO and Fe₂O₃ with a U, came out at 0.7 to 1.4 times their measured conductivities, but Cr₂O₃ at 3.4 times.", "The strongest bonds set the cubic forces' share, which says little of a loosely held atom.", "The carriers' medians are weighted by the heat that each mode carries, and that of the free path needn't be the product of the other two. These medians follow whichever modes still carry the heat, so more scattering can raise them.", "Branches are counted from the lowest at each wavevector.", "The phonons' mesh has 686 wavevectors, and a listed mode's share of the heat is that of all its equivalent wavevectors together. The modes nearest Γ also stand for the longer waves that the mesh misses, so their shares, and those of the lowest frequencies, depend on the mesh.", "Tunnelling between branches is in the conductivity, and is left out of the shares of the heat and of the medians.", "The grains' walls are taken to scatter every phonon. The values by axis within one grain have the bulk crystal's tunnelling.", "An element's sites are numbered in the order in which the structure lists them.", "The heat capacity and the diffusivity too are the vibrations' alone.", "Wavevectors q are in the reciprocal axes of the conventional cell.", "The vibrations are calculated without spin–orbit coupling, which can shift them with such heavy atoms.", "The remaining notes are on the crystal's structure and ground state.", "In our tests on oxides, the gap in r²SCAN with a U missed measured ones by 0.5 eV on average, and was about as often too wide as too narrow.", "r²SCAN+U can choose the wrong magnetic order, or give one to a crystal that really has none."], "structure": {"cell": {"a": 6.758, "c": 6.381}, "sites": [["Bi", "4a", 0, 0, 0], ["Fe", "4a", 0, 0, 0.4835], ["O", "8b", 0, 0.3015, 0.5004], ["O", "8b", 0, 0.3111, 0.9858]], "relaxed_in": "r²SCAN+U (U = 2.5 eV on Fe)", "starting_structure": "a calculated one from the Open Quantum Materials Database"}, "values": {"conductivity_W_per_m_K": 11, "conductivity_by_axis_W_per_m_K": {"a": 10, "b": 10, "c": 13}, "isotopically_pure_conductivity_W_per_m_K": 11, "conductivity_in_100_nm_grains_W_per_m_K": 6.7, "conductivity_by_axis_within_one_100_nm_grain_W_per_m_K": {"a": 6.5, "b": 6.5, "c": 7.1}, "frequency_below_which_heat_is_carried_in_100_nm_grains_cm-1": {"50%": 85, "90%": 218}, "percent_of_heat_by_the_lowest_three_branches_in_100_nm_grains": 63, "lattice_thermal_diffusivity_mm2_per_s": 4.2, "isochoric_heat_capacity_MJ_per_m3_K": 2.68, "heat_carriers": {"median_free_path_nm": 48, "median_speed_km_per_s": 2.8, "median_lifetime_ps": 15, "percent_of_heat_capacity_that_carries_half_the_heat": 1.1}, "frequency_below_which_heat_is_carried_cm-1": {"50%": 64, "90%": 159}, "percent_of_heat_by_frequency_cm-1": {"0 to 25": 12, "25 to 50": 20, "50 to 75": 31, "75 to 100": 12, "100 to 125": 7, "125 to 150": 7, "150 to 175": 2, "175 to 200": 2, "200 to 225": 2, "225 to 250": 1, "over 250": 5}, "percent_of_heat_by_branch": {"1": 35, "2": 24, "3": 17, "4": 2, "5": 7, "6": 3, "7 to 36": 12}, "modes_that_carry_the_most_heat": [{"branch": 2, "at": "q = (1/7, 0, 0)", "equivalent_wavevectors": 4, "frequency_cm-1": 22, "speed_km_per_s": 3.1, "lifetime_ps": 170, "percent_of_heat": 4.5}, {"branch": 1, "at": "q = (1/7, 0, 1/7)", "equivalent_wavevectors": 8, "frequency_cm-1": 27, "speed_km_per_s": 2.8, "lifetime_ps": 110, "percent_of_heat": 4.2}, {"branch": 3, "at": "q = (0, 0, 1/7)", "equivalent_wavevectors": 2, "frequency_cm-1": 51, "speed_km_per_s": 6.6, "lifetime_ps": 65, "percent_of_heat": 4.2}, {"branch": 3, "at": "q = (1/7, 0, 1/7)", "equivalent_wavevectors": 8, "frequency_cm-1": 64, "speed_km_per_s": 5.7, "lifetime_ps": 24, "percent_of_heat": 3.8}, {"branch": 1, "at": "q = (1/7, 0, 0)", "equivalent_wavevectors": 4, "frequency_cm-1": 14, "speed_km_per_s": 1.9, "lifetime_ps": 370, "percent_of_heat": 3.7}, {"branch": 3, "at": "q = (1/7, 1/7, 1/7)", "equivalent_wavevectors": 8, "frequency_cm-1": 70, "speed_km_per_s": 5.0, "lifetime_ps": 22, "percent_of_heat": 2.3}, {"branch": 3, "at": "q = (1/7, 0, 0)", "equivalent_wavevectors": 4, "frequency_cm-1": 46, "speed_km_per_s": 6.2, "lifetime_ps": 21, "percent_of_heat": 2.2}, {"branch": 1, "at": "q = (0, 0, 1/7)", "equivalent_wavevectors": 2, "frequency_cm-1": 24, "speed_km_per_s": 3.0, "lifetime_ps": 150, "percent_of_heat": 2.1}], "heat_capacity_weighted_anharmonic_linewidth_percent_of_frequency": 1.8, "cubic_forces_at_classical_thermal_displacements_percent_of_harmonic": 15, "four_phonon_percent_of_heat_carrying_phonons_scattering": 4, "tunnelling_percent_of_conductivity": 4}, "ground_state": {"method": "r²SCAN+U", "program": "dft", "energy_above_hull_meV_per_atom": 43, "magnetic_order": "antiferromagnetic"}, "notes_on_the_results": {"notes": ["The conductivity would be 4% higher without four-phonon scattering, and 1% higher in the relaxation-time approximation.", "Our own correction for the longest sound waves, which phono3py's mesh samples poorly, gives 14% of the conductivity.", "Tunnelling isn't calculated again for the mean values without four-phonon scattering, with one isotope of each element and in grains, but is held at 0.41 W/(m K).", "By the fitted force constants, the lowest optical mode at Γ is 90 cm⁻¹, moving the atoms mostly perpendicular to c, with 46% of its kinetic energy on Bi, 29% on Fe and 25% on O (19% on O1); and the lowest mode of the waves that double the cell, at the zone-boundary point q = (0, 0, 1), is 60 cm⁻¹, moving the atoms mostly perpendicular to c, with 84% of its kinetic energy on Bi.", "A separate calculation of its harmonic spectrum, by frozen waves, found no imaginary mode at its own wavevectors."]}, "run_times": {"this_property": ["Drawing of randomly displaced supercells: 2 s on 4 vCPUs (AMD EPYC).", "r²SCAN+U single point, 122 runs (spin-polarised): from 40 s (48 atoms, 3×3×3 k-mesh) to 3.9 min (60 atoms, 36 k-points) on 16 vCPUs, summing to 2.5 h.", "phono3py and FourPhonon, phonon Boltzmann transport with three-phonon scattering and randomly sampled four-phonon processes, after a fit of force constants to given forces (12 atoms, 686 three-phonon q-points): 4.3 min on 16 vCPUs (AMD EPYC).", "Together these used 40 vCPU-hours."]}}